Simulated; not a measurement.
{"formula": "C5H5AuClNO", "space_group": "P-1", "property": "relaxed structure and formation energy", "method": {"name": "r²SCAN+rVV10", "program": "dft", "known_error": "On molecular and organic crystals with hydrogen in our tests, none with a Hubbard U, it put 14 formation energies 0.1 eV per atom below their measured enthalpies, and made volumes 5% too small, on average. Its competing phases and elements may have used any of our builds. Put on one zero, their energies agreed within 0.13 meV per atom in nine of ten, but about one magnetic run in fifty ended in another state."}, "notes": ["The values with spin–orbit coupling rest on a further run, with no atom moved. All the others leave it out.", "The hull is built from a list of measured and predicted phases of these elements, in the same method. Most of those were relaxed by a learned potential and then loosely by DFT, which in a few left the potential's cell as it was.", "In our tests the cohesive energies of 22 transition metals missed by 0.4 eV per atom on average, and a compound carries its elements' errors in proportion.", "The formation energy leaves out zero-point energy, which matters with so much hydrogen, and in our tests those of compounds rich in N–H bonds lay 0.06 to 0.19 eV per atom below their measured enthalpies.", "The cohesive energy is relative to free atoms, and not to free molecules.", "An organic compound can lie far above the hull and still keep, since its bonds change only over high barriers.", "The groups are judged by their atoms' distances, and leave out bonds to metals.", "A label such as N1 counts that element's sites, in the structure's order.", "The formation energy is relative to N₂ molecules, H₂ molecules, fcc Au, graphite, O₂ molecules and Cl₂ molecules.", "Our list of phases has no other structure of this formula, so none was compared.", "In a crystal of molecules, the gap in r²SCAN+rVV10 was typically 35 to 45% narrower than by G₀W₀ in our tests."], "structure": {"cell": {"a": 8.597, "b": 9.28, "c": 9.455, "alpha": 81.38, "beta": 67.77, "gamma": 82.08}, "sites": [["N", "2i", 0.0431, 0.2351, 0.1808], ["N", "2i", 0.2809, 0.9175, 0.2053], ["H", "2i", 0.0058, 0.5857, 0.1807], ["H", "2i", 0.091, 0.3077, 0.2199], ["H", "2i", 0.1232, 0.1861, 0.087], ["H", "2i", 0.2196, 0.4478, 0.9308], ["H", "2i", 0.24, 0.4467, 0.443], ["H", "2i", 0.2615, 0.9943, 0.2781], ["H", "2i", 0.3973, 0.9091, 0.1215], ["H", "2i", 0.4466, 0.8272, 0.493], ["H", "2i", 0.5036, 0.5971, 0.8253], ["H", "2i", 0.5136, 0.6101, 0.3105], ["Au", "2i", 0.05, 0.1705, 0.599], ["Au", "2i", 0.2003, 0.9621, 0.7994], ["C", "2i", 0.1115, 0.8019, 0.745], ["C", "2i", 0.1324, 0.609, 0.1065], ["C", "2i", 0.1699, 0.8249, 0.2278], ["C", "2i", 0.2133, 0.7219, 0.6195], ["C", "2i", 0.2165, 0.7179, 0.1215], ["C", "2i", 0.2423, 0.5386, 0.9776], ["C", "2i", 0.2678, 0.5456, 0.4725], ["C", "2i", 0.3683, 0.741, 0.5058], ["C", "2i", 0.3866, 0.6091, 0.9219], ["C", "2i", 0.4025, 0.6279, 0.4111], ["O", "2i", 0.1517, 0.5998, 0.5989], ["O", "2i", 0.3744, 0.7166, 0.0074], ["Cl", "2i", 0.2998, 0.1784, 0.3853], ["Cl", "2i", 0.3137, 0.1453, 0.8625]], "relaxed_in": "r²SCAN+rVV10", "before_relaxation": {"source": "a measured one from the Crystallography Open Database", "space_group": "P-1", "cell": {"a": 8.765, "b": 9.348, "c": 9.515, "alpha": 82.37, "beta": 68.28, "gamma": 85.3}, "sites": [["N", "2i", 0.0462, 0.2306, 0.1827], ["N", "2i", 0.2921, 0.9196, 0.2106], ["H", "2i", 0.0264, 0.5917, 0.1662], ["H", "2i", 0.0817, 0.3024, 0.212], ["H", "2i", 0.113, 0.1849, 0.1068], ["H", "2i", 0.2177, 0.4694, 0.9364], ["H", "2i", 0.2466, 0.4676, 0.4428], ["H", "2i", 0.2736, 0.9864, 0.2726], ["H", "2i", 0.3882, 0.9126, 0.1364], ["H", "2i", 0.4312, 0.8203, 0.5126], ["H", "2i", 0.4771, 0.5971, 0.839], ["H", "2i", 0.4894, 0.6169, 0.3429], ["Au", "2i", 0.0397, 0.1684, 0.6044], ["Au", "2i", 0.1968, 0.9693, 0.8045], ["C", "2i", 0.1058, 0.8084, 0.7481], ["C", "2i", 0.1356, 0.6168, 0.1042], ["C", "2i", 0.1773, 0.8309, 0.2286], ["C", "2i", 0.2059, 0.7283, 0.6259], ["C", "2i", 0.2211, 0.7255, 0.1204], ["C", "2i", 0.2416, 0.5488, 0.9767], ["C", "2i", 0.2577, 0.5524, 0.4828], ["C", "2i", 0.3592, 0.7461, 0.5215], ["C", "2i", 0.3834, 0.62, 0.9243], ["C", "2i", 0.3921, 0.6328, 0.4277], ["O", "2i", 0.1396, 0.6085, 0.6033], ["O", "2i", 0.3753, 0.7281, 0.0089], ["Cl", "2i", 0.2844, 0.1835, 0.3987], ["Cl", "2i", 0.3119, 0.1511, 0.8689]]}}, "values": {"formation_energy_eV_per_atom": -0.159, "energy_above_hull_meV_per_atom": 332, "cohesive_energy_eV_per_atom": 4.66, "band_gap_eV": 2.18, "gap_is_direct": false, "least_direct_gap_eV": 2.19, "density_g_per_cm3": 3.16, "volume_Å3_per_atom": 12.28, "magnetic_order": "none", "formation_energy_with_spin_orbit_eV_per_atom": -0.157, "band_gap_with_spin_orbit_eV": 2.1, "least_direct_gap_with_spin_orbit_eV": 2.11, "covalent_groups_of_non_metals_per_formula_unit": {"C5H5NO": 1}, "dimensions_of_bonding": 0, "is_polar": false, "nearest_neighbours_Å": {"N–H": 1.01, "H–C": 1.08, "N–C": 1.31, "C–O": 1.34, "C–C": 1.36, "Au–C": 1.97, "H–Cl": 2.18}, "neighbours": {"N1 and N2": "2 H at 1.01 to 1.02 Å (116 to 117° apart) and 1 C at 1.31 Å", "H1, H4, H5, H8, H9 and H10": "1 C at 1.08 Å", "H2": "1 N at 1.01 Å, facing 1 Cl at 2.84 Å (N–H···Cl 115°)", "H3 and H6": "1 N at 1.02 Å, facing 1 Cl at 2.18 to 2.23 Å (N–H···Cl 162 to 164°)", "H7": "1 N at 1.02 Å, facing 1 Cl at 2.52 Å (N–H···Cl 131°)", "Au1 and Au2": "1 C at 1.97 to 1.98 Å, 1 Cl at 2.32 to 2.33 Å (C–Au–Cl 176 to 178°) and 1 Au at 3.01 Å", "C1 and C3": "1 N at 1.31 Å, 1 C at 1.42 to 1.43 Å (N–C–C 116 to 117°) and 1 Au at 1.97 to 1.98 Å", "C2, C6, C8 and C10": "1 H at 1.08 Å and 2 C at 1.36 to 1.41 Å (C–C–C 106 to 107°)", "C4 and C5": "2 C at 1.37 to 1.43 Å and 1 O at 1.38 Å", "C7 and C9": "1 H at 1.08 Å, 1 O at 1.34 to 1.35 Å and 1 C at 1.36 to 1.37 Å (O–C–C 111°)", "O1 and O2": "2 C at 1.34 to 1.38 Å (107° apart)", "Cl1 and Cl2": "1 H at 2.18 to 2.23 Å (bonded to another atom) and 1 Au at 2.32 to 2.33 Å"}, "lowest_mixture_of_other_formulas": [{"formula": "NH4Cl", "space_group": "P-43m", "share_of_atoms": 0.429, "formation_energy_eV_per_atom": -0.706, "structure_is_from": "the Materials Project"}, {"formula": "C", "share_of_atoms": 0.339}, {"formula": "H2O", "space_group": "R-3", "share_of_atoms": 0.107, "formation_energy_eV_per_atom": -1.067, "structure_is_from": "the Materials Project"}, {"formula": "Au", "share_of_atoms": 0.071}, {"formula": "CO2", "space_group": "Pa-3", "share_of_atoms": 0.054, "formation_energy_eV_per_atom": -1.384, "structure_is_from": "the Materials Project"}], "energy_above_that_mixture_meV_per_atom": 332}, "measured": ["Measured at 150 K: a = 8.765 Å, b = 9.348 Å, c = 9.515 Å, α = 82.37°, β = 68.28° and γ = 85.30° (Bezuidenhout et al., Dalton Transactions, 2013; COD 7028256). The relaxed volume is 4.2% smaller. In the measured cell, the relaxed fractional coordinates put every atom but H within 0.17 Å of its measured place, and every H within 0.32 Å. A measured place of H is often rough, above all where it was found with X-rays, which hardly see H and put it too near the atom that it is bonded to.", "Measured: volume 12.81 Å³/atom (150 K, diffraction)."], "notes_on_the_results": {"notes": ["DFT reaches this structure both by itself and after a learned potential has taken the relaxation's first steps. No distortion of lower symmetry was looked for, except any that an order of spins or orbitals brings, so the crystal may be unstable against one.", "The strongest bonds, judged by their lengths, form separate Au₂C₁₀O₂N₂H₁₀Cl₂ groups, and the shortest contact between those is H–Cl at 2.18 Å. Between atoms other than H it is N–Cl at 3.17 Å.", "The relaxed crystal is itself among the listed phases, and the Materials Project or the COD lists a sample in its space group.", "No moments survive from a start with parallel spins.", "The band gap is indirect, from the zone-boundary point k = (0.5, 0, 0) to a point near k = (−0.21, 0.02, 0.07). At their nearest, the two edges' k-points lie 0.21 Å⁻¹ apart. The least direct gap lies at the zone-boundary point k = (0.5, 0, 0). Here k is in the reciprocal axes of the conventional cell."]}, "run_times": {"relaxation_and_ground_state": ["The learned potential PET-MAD, first guess at the structure, which DFT may not use (56 atoms): 25 s on 4 vCPUs (Intel Xeon).", "r²SCAN+rVV10 single point, 3 runs (56 atoms): from 17 s (12 k-points) to 65 s (18 k-points, spin-polarised) on 16 vCPUs (Intel Xeon), summing to 2.0 min.", "r²SCAN+rVV10 relaxation, 4 runs (56 atoms): from 20 s (18 k-points, 2 steps) to 70 s (18 k-points, 16 steps) on 16 vCPUs (Intel Xeon), summing to 3.5 min.", "r²SCAN+rVV10 single point with band energies, 3 runs (56 atoms, 18 k-points): from 31 s (bands at 30 k-points) to 51 s (bands at 69 k-points) on 16 vCPUs (Intel Xeon), summing to 2.0 min.", "r²SCAN+rVV10+SOC single point with band energies (56 atoms, 12 k-points, bands at 13 k-points): 34 s on 16 vCPUs (Intel Xeon).", "Together these used 2.2 vCPU-hours."]}}